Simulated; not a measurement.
{"subject": "Segregation of Ni in place of Ti to the (113) twin boundary of TiSi2 (C54)", "series": ["Guests in place of Ti at the (113) twin boundary of TiSi2 (C54), in which the guest changes", "Ni in place of Ti at the grain boundaries of TiSi2 (C54), in which the boundary changes"], "method": "Plane-wave PAW r²SCAN, at a cutoff of 480 eV, with no spin–orbit coupling, zero-point energy or entropy. The periodic cell has 144 sites and one guest for every 0.72 nm² of the boundary, 8.3 Å from its images. Its size is fixed, and its second boundary, whose atoms are held, is 14.3 Å away. The learned potential PET-MAD proposed forms at the boundary from 43 starts. r²SCAN relaxed 6 of those forms, mostly the likeliest to be lowest. The perfect crystal, in a cell of 96 sites, was searched likewise. Throughout, the perfect crystal included, the guest replaces one Ti atom. It may prefer another sort of site, which isn't compared here. A guest beside a vacancy wasn't tried, and a large one may lie lower there. Relaxations ran to 0.015 eV/Å, looser than the program's default, on 5 k-points with a Gaussian smearing of 0.25 eV. Each energy is a single point on 28 k-points, at a smearing of 0.15 eV, with a search for lower electronic states, extrapolated to no smearing. In those the program solves a few k-points and interpolates to the rest, which isn't its default, and the search's trials take a coarser mesh. The other cells' meshes are about as dense. The other methods are such single points on r²SCAN's lowest structures, scaled to their own volume of TiSi2: PBEsol (360 eV, lengths × 0.996) and RPBE (360 eV, lengths × 1.0114). Neighbours are an element's atoms up to 1.25 times as far as its nearest. A segregation energy is a form's energy less that of the guest's lowest form in the perfect crystal, so a negative one means that the boundary binds it. Whether the guest would dissolve or precipitate isn't tested.", "known_errors": "In our tests on 6 cases in conducting compounds, twice the area moved the lowest segregation energy by 0.03 eV on average (3% of the mean size, and at most 0.05 eV), and the change in the work of separation by 0.02 eV on average (2% of the mean size, and at most 0.03 eV). Harder searches on other potentials found a form over 0.05 eV lower, in the bulk or at the boundary, in 1 of 20 random cases, and on the faces in 1 of 20. The wider cells were of NiAl, RuAl and TiN, the searches were in those, ZrN and TaN, and neither had a silicide or an antisite.", "lab_check": "Too few measurements could be compared to pass or fail our segregation energies in conducting compounds. Against the only one, a loosely measured free energy in NiAl, r²SCAN bound the guest too strongly, by 438% of the measured size.", "clean_boundary": {"method": "r²SCAN", "crystal": "C54", "disorientation_deg": 68.98, "energy_J_m2": 1.369, "excess_volume_A": 0.21, "work_of_separation_J_m2": 2.84, "roomiest_hole_radius_A": 2.13, "roomiest_hole_radius_in_the_bulk_A": 1.74, "repeat_in_coincidence_cells": 1, "found_by": "A search of 7,218 trials on interatomic potentials, ranked by the learned PET-MAD, varied the grains' slide, the boundary's number of atoms and its repeat, at the crystal's composition. r²SCAN relaxed the lowest candidates, and this is the lowest of those that ended soundly, or the simplest that ties with it. Another form lies within 3% of its energy."}, "in_the_perfect_crystal": [{"form": "in place of Ti", "r²SCAN": {"site_without_the_guest": {"neighbours": "10 Si at a mean 2.67 Å and 4 Ti at a mean 3.19 Å", "Voronoi_volume_A3": 14.0}, "guest_to_neighbours_A": {"Si": [2.49, 2.49, 2.49, 2.5, 2.78, 2.79, 2.79, 2.81, 2.84, 2.86], "Ti": [3.2, 3.2, 3.22, 3.22]}, "guest_Voronoi_volume_A3": 14.1, "largest_move_of_the_host_A": 0.08, "guest_Bader_charge_e": -0.16}}], "at_the_boundary": [{"form": "in place of Ti, 1.2 Å from the plane", "such_places_per_nm2": 2.79, "r²SCAN": {"site_without_the_guest": {"neighbours": "8 Si at a mean 2.63 Å and 4 Ti at a mean 3.24 Å", "Voronoi_volume_A3": 15.1}, "guest_off_that_site_A": 0.38, "guest_to_neighbours_A": {"Si": [2.3, 2.33, 2.41, 2.42, 2.43, 2.5, 2.85], "Ti": [3.04, 3.15, 3.18, 3.39]}, "guest_Voronoi_volume_A3": 13.4, "largest_move_of_the_host_A": 0.55, "guest_Bader_charge_e": -0.5, "segregation_energy_eV": -1.89}}, {"form": "in place of Ti, 1.3 Å from the plane (the roomiest site)", "such_places_per_nm2": 2.79, "r²SCAN": {"site_without_the_guest": {"neighbours": "8 Si at a mean 2.66 Å and 5 Ti at a mean 3.24 Å", "Voronoi_volume_A3": 15.9}, "guest_off_that_site_A": 0.43, "guest_to_neighbours_A": {"Si": [2.32, 2.4, 2.41, 2.52, 2.61, 2.63, 2.65, 2.88], "Ti": [2.88, 3.24, 3.28, 3.52]}, "guest_Voronoi_volume_A3": 14.4, "largest_move_of_the_host_A": 0.36, "guest_Bader_charge_e": -0.34, "segregation_energy_eV": -1.04}}, {"form": "off its site, 0.5 Å from the plane, with one Ti site left empty 2.9 Å away", "such_places_per_nm2": 2.79, "r²SCAN": {"site_without_the_guest": {"neighbours": "10 Si at a mean 2.67 Å and 3 Ti at a mean 3.16 Å", "Voronoi_volume_A3": 14.3}, "guest_off_that_site_A": 2.91, "guest_to_neighbours_A": {"Si": [2.13, 2.18, 2.2, 2.25, 2.3], "Ti": [2.61, 2.63, 2.81]}, "guest_Voronoi_volume_A3": 11.3, "largest_move_of_the_host_A": 0.69, "guest_Bader_charge_e": -1.29, "segregation_energy_eV": -0.58}}, {"form": "in place of Ti, 3.5 Å from the plane", "such_places_per_nm2": 2.79, "r²SCAN": {"site_without_the_guest": {"neighbours": "10 Si at a mean 2.67 Å and 4 Ti at a mean 3.21 Å", "Voronoi_volume_A3": 14.0}, "guest_off_that_site_A": 0.35, "guest_to_neighbours_A": {"Si": [2.32, 2.4, 2.47, 2.49, 2.5, 2.53, 2.86], "Ti": [3.03, 3.17, 3.21, 3.54]}, "guest_Voronoi_volume_A3": 13.7, "largest_move_of_the_host_A": 0.3, "guest_Bader_charge_e": -0.32, "segregation_energy_eV": -0.44}}, {"form": "in place of Ti, 0.5 Å from the plane", "such_places_per_nm2": 2.79, "r²SCAN": {"site_without_the_guest": {"neighbours": "10 Si at a mean 2.72 Å and 4 Ti at a mean 3.29 Å", "Voronoi_volume_A3": 15.3}, "guest_off_that_site_A": 0.42, "guest_to_neighbours_A": {"Si": [2.33, 2.38, 2.43, 2.49, 2.56, 2.85], "Ti": [2.94, 3.28, 3.3, 3.67]}, "guest_Voronoi_volume_A3": 14.9, "largest_move_of_the_host_A": 0.35, "guest_Bader_charge_e": -0.29, "segregation_energy_eV": -0.39}}, {"form": "off its site, 0.5 Å from the plane, with one Ti site (the tightest) left empty 2.9 Å away", "such_places_per_nm2": 2.79, "r²SCAN": {"site_without_the_guest": {"neighbours": "10 Si at a mean 2.65 Å and 4 Ti at a mean 3.19 Å", "Voronoi_volume_A3": 13.8}, "guest_off_that_site_A": 2.87, "guest_to_neighbours_A": {"Si": [2.14, 2.21, 2.21, 2.26, 2.56], "Ti": [2.57, 2.6, 2.9]}, "guest_Voronoi_volume_A3": 12.3, "largest_move_of_the_host_A": 1.25, "guest_Bader_charge_e": -1.07, "segregation_energy_eV": -0.09}}], "lowest_form": {"segregation_energy_eV": {"r²SCAN": -1.89, "PBEsol": -1.8, "RPBE": -1.66}, "agreement": "The methods agree on the sign. In r²SCAN, PBEsol and RPBE the boundary binds the guest. They span 0.23 eV, or 12% of the largest."}, "cohesion": {"method": "The cell is parted at a weak cut, though not the weakest, by 13 Å of vacuum, with a dipole correction, and relaxed. The change in the work of separation is the guest's energy on the faces less that in its lowest form at the boundary (Rice and Wang's measure), so a positive one strengthens it and a negative one embrittles it. This is ideal brittle parting, with no plasticity, and it matters only as far as the guest gathers there. r²SCAN relaxed 3 of the potential's forms on the faces.", "lab_check": "Too few measurements could be compared to pass or fail our changes to cohesion in conducting compounds. r²SCAN had the right sign for 0 of 2 guests that mechanical tests find to strengthen NiAl's boundaries, or for 2 of 2 with the guest left where the cut finds it. No other compound was checked.", "doubts": ["Some of these results are doubtful; see the notes after them."], "with_the_guest_in_its_lowest_form_on_or_just_under_either_face": {"form": "in place of Ti, 1.0 Å beneath the outermost plane of a face that ends in Si, though open to the vacuum", "r²SCAN": {"site_without_the_guest": {"neighbours": "6 Si at a mean 2.63 Å and 2 Ti at a mean 3.12 Å"}, "guest_off_that_site_A": 0.58, "guest_to_neighbours_A": {"Si": [2.2, 2.32, 2.32, 2.4, 2.49], "Ti": [2.61]}, "largest_move_of_the_host_A": 1.13, "guest_Bader_charge_e": -0.56, "change_in_work_function_eV": 0.37, "segregation_energy_eV": -2.38}, "change_in_work_of_separation_eV_per_guest": {"r²SCAN": -0.49, "PBEsol": -0.51, "RPBE": -0.54}, "at_this_coverage": {"r²SCAN": {"J_m2": -0.11, "percent_of_the_clean_work": -3.9}}, "agreement": "The methods agree on the sign. In r²SCAN, PBEsol and RPBE it lowers the work of this parting, which may not be the easiest. They span 0.05 eV, or 9% of the largest."}, "with_the_guest_left_where_that_cut_finds_it": "That cut misses the guest, which stays 1.4 Å under a face.", "notes_on_the_results": {"doubts": ["So its faces are metastable, and the value of a guest that disturbs them is unsure by up to about 0.5 eV."]}}, "structure": {"about": "The lowest form at the boundary, relaxed in r²SCAN, in Å, from the guest outwards. The boundary is normal to z.", "cell": [[9.515, 0.0, 0.0], [3.6, 7.522, 0.0], [0.0, 0.0, 28.52]], "atoms": "Ni 0.00 0.00 0.00; Si 0.14 0.21 -2.29; Si -1.82 0.99 1.07; Si 0.06 -2.07 -1.24; Si 1.11 -0.43 2.11; Si 0.10 2.37 -0.52; Si -2.23 -1.07 -0.36; Si 2.63 -1.07 -0.25; Ti -2.34 1.34 -1.40; Si 2.65 1.19 1.05; Ti 2.47 1.34 -1.43; Ti 1.18 -2.79 0.99; Ti -1.15 -1.50 2.81; Si 0.00 2.54 2.59; Si -2.33 -0.87 -2.95; Si 2.39 -0.86 -2.93; Si -2.07 3.54 -0.12; Si 0.03 0.25 4.20; Si -3.50 -0.63 2.33; Ti 0.04 -2.02 -3.76; Si 1.20 2.06 -3.56; Si -1.07 3.10 -2.79; Si 2.57 3.58 -0.13; Ti -2.36 1.39 3.46; Ti 2.43 1.37 3.48; Ti -2.38 -3.24 -2.03; Ti 2.43 -3.22 -2.02; Ti -1.15 0.90 -4.36; Ti -4.60 0.20 0.28; Ti -3.48 -2.87 0.98; Si 1.19 -2.71 3.58; Ti 3.54 -1.42 2.71; Si 2.37 3.60 2.13; Si -2.49 3.65 2.12; Si -4.73 -2.02 -1.18; Si 1.27 -0.25 -5.12; Si 4.85 0.25 -2.24; Si -3.54 2.05 -3.57; Si 4.86 2.54 -0.59; Si 2.36 -0.93 4.96; Si 3.68 3.13 -2.80; Si -2.37 -0.93 4.99; Ti 3.61 0.90 -4.35; Si -3.55 -2.75 3.64; Ti 0.01 2.60 5.20; Si 4.80 2.43 2.41; Si -2.31 -3.16 -4.57; Si 2.44 -3.16 -4.56; Ti 0.03 -2.03 5.78; Si -1.19 -1.34 -5.90; Si -3.50 -0.25 -5.13; Si 2.36 3.72 4.51; Si -2.38 3.73 4.51; Si -1.18 3.25 -5.32; Ti -4.72 -2.03 -3.75; Si 4.76 0.22 4.26; Si -2.32 1.41 5.99; Ti 1.22 2.11 -6.12; Si 2.44 1.41 6.00; Si -0.02 0.31 6.75; Si 3.57 -1.35 -5.89; Si -1.13 0.97 -6.91; Si 3.58 3.25 -5.32; Ti 1.21 -2.51 -6.69; Ti -3.54 2.11 -6.11; Ti 4.77 2.59 5.15; Si 1.19 -0.14 -7.62; Si 2.38 -3.19 6.61; Si -2.37 -3.19 6.62; Ti -4.73 -2.03 5.80; Si 3.63 0.96 -6.90; Ti 2.38 -0.84 7.53; Ti -2.37 -0.84 7.54; Ti -3.55 -2.51 -6.70; Si -1.20 3.22 7.35; Si 4.75 0.31 6.76; Si -1.15 -3.64 -7.48; Si -3.56 -0.14 -7.62; Ti 1.21 2.06 8.13; Si 0.03 -2.00 8.33; Ti -1.21 -1.29 -8.44; Si -0.01 2.78 -8.25; Si 3.57 3.21 7.33; Si -1.13 0.91 8.92; Ti -3.54 2.06 8.13; Ti 3.55 -1.29 -8.44; Ti -2.36 1.60 -9.08; Ti 2.40 1.60 -9.08; Si 1.19 -2.38 -9.24; Si 3.62 0.91 8.92; Si 1.18 -0.21 9.67; Si 0.05 0.47 -9.74; Si -4.73 -2.00 8.35; Si 2.35 -3.10 9.11; Si 4.75 2.78 -8.25; Si -2.41 -3.10 9.12; Si -3.57 -2.38 -9.24; Si -5.91 -3.65 -7.48; Si -3.58 -0.21 9.68; Ti -1.16 3.26 9.89; Ti -1.18 -1.35 10.50; Si -1.22 -3.55 -9.99; Si 4.81 0.48 -9.73; Si 2.36 -0.58 -10.61; Si -2.40 -0.58 -10.62; Si 1.26 2.10 10.68; Ti 3.60 3.26 9.88; Ti -0.06 2.84 -10.79; Ti 3.58 -1.35 10.50; Si -3.50 2.10 10.68; Si -1.20 1.01 11.44; Ti -0.01 -1.83 -11.43; Si 1.23 -2.53 11.30; Si 3.56 1.01 11.44; Ti 4.70 2.84 -10.79; Si -2.34 1.68 -11.76; Si -3.53 -2.53 11.31; Si 2.42 1.68 -11.76; Si 0.10 0.59 -12.13; Si -5.98 -3.55 -9.99; Ti 1.24 -0.18 12.21; Si 2.34 -2.73 -11.95; Si -2.42 -2.73 -11.95; Ti -4.77 -1.83 -11.43; Si -1.22 -3.63 12.02; Ti -3.52 -0.18 12.21; Si 4.85 0.59 -12.13; Ti 0.04 2.79 12.83; Si -1.14 -1.37 13.07; Ti -2.35 -0.52 -13.25; Ti 2.41 -0.52 -13.25; Si 0.04 2.99 -13.25; Si 3.61 -1.37 13.07; Si -5.97 -3.63 12.03; Si -2.36 1.62 13.61; Si 2.40 1.62 13.61; Ti 4.79 2.79 12.83; Si -0.11 0.55 14.13; Si 1.10 -2.33 13.98; Si 4.80 2.99 -13.25; Ti -1.15 -3.58 -13.95; Si -3.66 -2.33 13.98; Si 4.65 0.55 14.13; Ti -5.91 -3.58 -13.95"}, "run_times": ["relaxations with the learned potential PET-MAD, which propose the guest's sites, 3 runs (96 to 144 atoms): 66 to 353 s each on 16 vCPUs (AMD EPYC, Intel Xeon).", "r²SCAN relaxation, 11 runs (96 to 144 atoms): 104 to 722 s each on 8 vCPUs (AMD EPYC, AMD EPYC 9755, Intel Xeon, Intel Xeon Platinum 8488C).", "r²SCAN single point, with a search for lower electronic states, in the DFT code (96 atoms): 502 s on 8 vCPUs (AMD EPYC).", "r²SCAN single point, with a search for lower electronic states, in the DFT code, 9 runs (96 to 144 atoms): 341 to 1,200 s each on 16 vCPUs (AMD EPYC, AMD EPYC 9755, Intel Xeon).", "PBEsol stresses of the perfect crystal, for its lattice, in the DFT code (6 atoms): 76 s on 16 vCPUs (AMD EPYC).", "PBEsol single point, with a search for lower electronic states, in the DFT code, 2 runs (96 atoms): 134 to 225 s each on 8 vCPUs (AMD EPYC, Intel Xeon).", "RPBE stresses of the perfect crystal, for its lattice, in the DFT code (6 atoms): 59 s on 16 vCPUs (AMD EPYC).", "RPBE single point, with a search for lower electronic states, in the DFT code, 2 runs (96 atoms): 126 to 158 s each on 8 vCPUs (AMD EPYC, Intel Xeon).", "r²SCAN relaxation, in which at least one calculation stopped for want of memory, 5 runs: 564 to 813 s each on 8 vCPUs (AMD EPYC, AMD EPYC 9755, Intel Xeon 6975P-C).", "r²SCAN relaxation, 8 runs (144 atoms): 236 to 682 s each on 16 vCPUs (AMD EPYC, Intel Xeon).", "PBEsol single point, with a search for lower electronic states, in the DFT code, 3 runs (144 atoms): 214 to 565 s each on 16 vCPUs (AMD EPYC, AMD EPYC 9755, Intel Xeon Platinum 8375C).", "RPBE single point, with a search for lower electronic states, in the DFT code, 3 runs (144 atoms): 227 to 832 s each on 16 vCPUs (AMD EPYC, Intel Xeon, Intel Xeon Platinum 8488C).", "r²SCAN single point, with a search for lower electronic states, in the DFT code, 2 runs (144 atoms): 41 to 45 s each on one H100.", "PBEsol single point, with a search for lower electronic states, in the DFT code, 2 runs (144 atoms): 25 to 31 s each on one H100.", "RPBE single point, with a search for lower electronic states, in the DFT code, 2 runs (144 atoms): 24 s each on one H100."]}